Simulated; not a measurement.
{"formula": "YNiGa2", "space_group": "Cmcm", "property": "plasma frequency and Fermi velocity", "method": {"name": "r²SCAN", "program": "The DFT code and BoltzTraP2 26.3.1", "known_error": "In our tests on 28 metals, its plasma frequencies missed the measured ones by 13% in the median and were mostly too high, most of all in the magnets Fe and FeSn, at 1.7 and 2.6 times the measured."}, "notes": ["BoltzTraP2 interpolated the bands from 672 irreducible k-points. The sums over the Fermi surface are at 300 K, without spin–orbit coupling. The plasma frequency is Drude's, unscreened. All electrons are taken to have one mean free path λ, which isn't calculated. Correlations that make electrons heavier are left out.", "The remaining notes are on the crystal's structure and ground state.", "A real form can lie above another if it is made at high pressure or temperature. DFT can also misrank two forms, as r²SCAN puts rutile above anatase, and hcp Co above bcc."], "values": {"plasma_frequency_eV": 4.01, "rms_fermi_velocity_1e5_m_per_s": 5.52, "resistivity_times_mean_free_path_1e-16_ohm_m2": 17.7, "lowest_plasma_frequency_eV": 3.15, "highest_plasma_frequency_eV": 4.9, "resistivity_times_mean_free_path_along_best_axis_1e-16_ohm_m2": 11.8, "resistivity_times_mean_free_path_along_worst_axis_1e-16_ohm_m2": 25.7}, "structure": {"cell": {"a": 4.063, "b": 10.183, "c": 6.628}, "sites": [["Y", "4c", 0, 0.0684, 0.25], ["Ni", "4c", 0, 0.7879, 0.25], ["Ga", "8f", 0, 0.3504, 0.0551]], "relaxed_in": "r²SCAN", "starting_structure": "a measured one from the Crystallography Open Database"}, "ground_state": {"method": "r²SCAN", "program": "dft", "energy_above_hull_meV_per_atom": 14, "magnetic_order": "none"}, "notes_on_the_results": {"notes": ["The plasma frequency is 4.90 eV along a, 3.78 along b and 3.15 along c, with a root mean square of 4.01.", "The resistivity times λ is 11.8 × 10⁻¹⁶ Ω m² along a, 21.7 along b and 25.7 along c, with a harmonic mean of 17.7.", "The remaining notes are on the crystal's structure and ground state.", "The crystal lies 14 meV per atom above another structure of this formula, one built by analogy with a form of SmNiGa₂, in space group Cmmm."]}, "run_times": {"this_property": ["r²SCAN single point with band energies (8 atoms, 320 k-points, bands at 102 k-points): 19 s on 4 vCPUs (AMD EPYC).", "r²SCAN single point with band energies, 4 runs (8 atoms, 320 k-points): from 9 s (bands at 264 k-points) to 14 s (bands at 672 k-points) on 16 vCPUs (AMD EPYC), summing to 45 s.", "BoltzTraP2, band interpolation and Boltzmann transport, 3 runs (8 atoms, 6 bands): from 6 s (102 irreducible k-points) to 9 s (672 irreducible k-points) on 4 vCPUs (AMD EPYC), summing to 21 s.", "Together these used 15 vCPU-minutes."]}}